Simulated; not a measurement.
{"formula": "Zr2Ir3In2", "space_group": "R-3m", "property": "electric field gradients and quadrupole couplings", "method": {"name": "r²SCAN", "program": "dft", "known_error": "In our tests on 74 crystals, 83 quadrupole couplings of various elements lay typically 10% from the measured ones, and within 25% four times in five, though small ones can be far off."}, "notes": ["Spin–orbit coupling is left out, which can move the gradients at and beside Ir and In. In our tests it moved some heavy elements' by next to nothing, and Bi's in Bi₂Se₃ by over half."], "caution": "Some of these results are doubtful; see the notes after them.", "values": {"sites": null}, "structure": {"cell": {"a": 4.611, "c": 21.779}, "sites": [["Zr", "6c", 0, 0, 0.3823], ["Ir", "3a", 0, 0, 0], ["Ir", "6c", 0, 0, 0.2571], ["In", "6c", 0, 0, 0.1299]], "relaxed_in": "r²SCAN", "starting_structure": "a calculated one from the Alexandria database"}, "ground_state": {"method": "r²SCAN", "program": "dft", "energy_above_hull_meV_per_atom": 0, "magnetic_order": "none"}, "notes_on_the_results": {"notes": ["The gradients are for atoms at rest. Vzz is the tensor's principal value of largest size, in 10²¹ V/m², and η its asymmetry. C_Q is the size of eQVzz/h, for ¹⁹¹Ir, which has spin 3/2 and Q = +816 mb (Stone, IAEA, INDC(NDS)-0833, 2021). A site's number counts its element's sites in the structure's order. None is given as a value, since a gradient at Ir didn't settle.", "The gradient at Ir1 didn't settle, since its Vzz of about +0.56 changes by 0.18 on a coarser mesh of k-points.", "At Ir2, Vzz = +9.12 along c (along its bonds to In and Zr) and η = 0, so ¹⁹¹Ir has C_Q = 180 MHz and its NQR line at 89.9 MHz.", "By Löwdin's projections, Ir2's d orbitals hold 8.10 electrons, and dxy + dx²−y² − (dxz + dyz)/2 − dz² is +0.07, with z along the axis of Vzz. These counts move charge from anions to cations, so they compare only between sites with like neighbours, and to about 0.03 electron. A positive imbalance makes Vzz more positive, but uneven p orbitals, which aren't counted, often outweigh it.", "Vzz at other sites: Zr +11.1, In −10.2.", "At another element's site that isn't called unsure, a coarser mesh of k-points may change the gradient by up to a quarter, or by 0.04 × 10²¹ V/m² where it is small."]}, "run_times": {"this_property": ["r²SCAN single point with electric field gradients (7 atoms, 2,916 k-points, 800 eV cutoff): 37 s on 16 vCPUs (AMD EPYC).", "r²SCAN single point with electric field gradients (7 atoms, 1,372 k-points, 800 eV cutoff): 61 s on 4 vCPUs (AMD EPYC).", "r²SCAN single point (7 atoms, 864 k-points): 22 s on 4 vCPUs (AMD EPYC).", "Together these used 15 vCPU-minutes."]}}